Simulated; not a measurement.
{"formula": "CdCl2", "space_group": "R-3m", "property": "an insulator's gap by GW with its levels iterated, and r²SCAN's screening held", "method": {"name": "evGW₀, starting from the crystal as relaxed in r²SCAN+rVV10", "program": "VASP 6.6.1; our DFT code", "as_run": ["evGW₀, by VASP on top of our DFT code's G₀W₀, on the structure that r²SCAN+rVV10 relaxed in our DFT code, without spin–orbit coupling or phonons. The levels in G are iterated, while the orbitals and the screening stay r²SCAN's."], "by_quantity": ["band gap, least direct gap: evGW₀"], "in_general": "The quasiparticle levels are put back into the Green's function until they reproduce themselves, while the orbitals and the screening stay r²SCAN's. That suits s and p semiconductors, and fails where r²SCAN's bands are poor. Spin–orbit coupling and phonons are left out. On nine simple solids it missed measured gaps, with phonons' effect removed, by 0.1 eV on average and 0.4 at worst. Our DFT code calculates the first step and VASP the further cycles. Our own scripts extrapolate the first step in plane waves and k-points, add the cycles' change, and interpolate onto denser bands."}, "notes": ["evGW₀, by VASP on top of our DFT code's G₀W₀, on the structure that r²SCAN+rVV10 relaxed in our DFT code, without spin–orbit coupling or phonons. The levels in G are iterated, while the orbitals and the screening stay r²SCAN's."], "structure": {"cell": {"a": 3.833, "c": 17.451}, "sites": [["Cd", "3a", 0, 0, 0], ["Cl", "6c", 0, 0, 0.2511]], "relaxed_in": "r²SCAN+rVV10", "starting_structure": "a measured one from the Crystallography Open Database"}, "values": {"band_gap_by_evGW₀_in_eV": 6.22, "least_direct_gap_by_evGW₀_in_eV": 6.41}, "notes_on_the_results": {"notes": ["Band gap by evGW₀: 6.22 eV, indirect, from the zone-boundary point k = (0, 0.5, 1) to Γ. The least direct gap is 6.41 eV, at Γ. Here k is in the reciprocal axes of the conventional cell.", "Between the two edge states r²SCAN gives a gap of 4.16 eV, one step of GW from it gives 5.94 and evGW₀ gives 6.22.", "One step keeps only the share Z of the correction, 0.79 at the top and 0.84 at the bottom, and iterating the levels restores part of the rest.", "Convergence: the first step is our DFT code's, extrapolated in its k-mesh and basis, with a remainder that is fitted to higher cutoffs in small cells. What the cycles add to it is VASP's, on 32 k-points with the screening cut off at 100 eV. The numerical error is about ±0.08 eV, its largest part from the first step's extrapolations."], "on_the_method": {"caveats": ["The numerical error is about ±0.08 eV, its largest part from the first step's extrapolations."], "uncertainty_of_the_calculation": {"band gap": "0.08 eV"}}}, "run_times": {"this_calculation": ["Our DFT code, G₀W₀@r²SCAN quasiparticle energies with their ground state, 6 runs (3 atoms): from 10 s (2×2×2 k-mesh, 185 bands, 100 eV screening cutoff) to 3.8 min (2×2×2 k-mesh, 1,361 bands, 400 eV screening cutoff) on 4 vCPUs (AMD EPYC), summing to 9.4 min.", "Our DFT code, r²SCAN+rVV10 single point with band energies (3 atoms, 196 k-points, bands at 14 k-points): 3 s on 4 vCPUs (AMD EPYC)."]}}